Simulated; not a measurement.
{"formula": "Ge", "space_group": "Fd-3m", "property": "the band gap as a Kohn–Sham gap plus an explicit derivative discontinuity", "method": {"name": "the GLLB-SC potential, starting from the crystal as relaxed in r²SCAN", "program": "GPAW 26.7.0", "run_in": "GLLB-SC", "in_general": "Kuisma and colleagues' potential (2010) models exact exchange, and jumps when an electron is added. It runs self-consistently on the ground state's structure, in any antiferromagnetic order, without spin–orbit coupling. Against measured gaps (Tran and Blaha's list, 2017), at measured cells, ours err by 0.35 eV without bias for 29 common s–p semiconductors. They average 0.8 eV too high for 19 wide-gap insulators, and 0.9 too low for four copper(I) compounds. GPAW gives the levels and the discontinuity, and our own scripts find the band edges. Any check in JDFTx uses pseudopotentials from an atomic solver of our own, since it can't read GPAW's files."}, "structure": {"origin_choice": 2, "cell": {"a": 5.673}, "sites": [["Ge", "8a", 0.125, 0.125, 0.125]], "relaxed_in": "r²SCAN", "starting_structure": "a measured one from the Crystallography Open Database"}, "values": {"band_gap_in_GLLB-SC_in_eV": 0.12, "excess_of_the_least_direct_gap_over_the_band_gap_in_GLLB-SC_in_eV": 0}, "notes_on_the_results": {"notes": ["Band gap in GLLB-SC, by GPAW, on the structure that r²SCAN gave: 0.12 eV, direct, at Γ.", "The Kohn–Sham levels lie 0.09 eV apart, and the derivative discontinuity raises the empty ones by 0.03 eV.", "Band gap in r²SCAN itself, by our DFT code in the ground state: 0.37 eV, direct, at Γ."]}, "run_times": {"this_calculation": ["GPAW, GLLB-SC ground state and band-edge search (2 atoms, 7×7×7 k-mesh): 15 s on 16 vCPUs (AMD EPYC)."]}}